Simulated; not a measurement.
{"series": "A molecule breaks one of a surface atom's bonds (the etchant: HF; the proton's relay: NH₃; the atom's end groups: Cl; the atom's bonds to the solid: 3; the kind of bond: an end group's)", "what_changes": "the surface and its site", "about": "These values are gathered from the members' own records, and the series may have further members that aren't given here. A pair of members is compared in the methods that have both. The methods disagree on it if two put it in opposite orders, each by more than any stated margin, and it's otherwise too close to tell if one is within that margin. Signs are counted likewise. A percentage is null where the mean size is within the margin. Agreement between methods doesn't show that they're right.", "quantities": [{"quantity": "the adsorption energy, in eV", "methods_and_checks": ["Plane-wave PAW DFT on slabs in VASP 6.6.1, with no zero-point terms. A learned potential proposed the structures, r²SCAN+rVV10 converged them, and any other method is a single point on those. Where 17 saddles from the same search were set against experiments, mostly for small molecules on silicon and metals, r²SCAN+rVV10's energy from the gas was off by 0.38 eV on average (70% of their mean size), and too low in 16. Against seven measured activation energies of eliminations from silanes, halodisilanes and germanes in the gas, r²SCAN+rVV10 with zero-point terms was off by 0.18 eV on average (8%), and missed our mark on the changes between like reactions (0.28 eV off, or about 100% of their mean size). On those molecules ωB97M-V (7%) and CCSD(T) (5%) met our marks. The highest step of one atom's removal didn't predict the measured activation energies of eight whole etches of Si and SiO₂, and missed our mark. Three of those, all by halogens or their atoms, had a stage for which no path to a stable product was found, and the other five were off by 0.8 eV on average (about 80%). These checks, and any counts of repeated searches, are from calculations in our DFT code, another code. The quickest 26 of 28 steps that were searched afresh in both codes had the same sort of outcome, though in one a search found only a part of the path. Their r²SCAN+rVV10 barriers and other energies differed by a mean 0.018 eV (under 2%), and by at most 0.05 eV but for two reaction energies (0.13 and 0.28 eV), whose searches probably found different products. The other 2 weren't compared. RPBE has no dispersion term, so can put a state that dispersion binds, as it does a large adsorbed molecule, far too high. The methods' agreement is therefore also counted without it. A value “on a cluster” is a hybrid's on the slab, corrected to the named method on a cluster that is cut from it, and so isn't independent of that hybrid's."], "members": [{"member": "α-cristobalite SiO₂(101) with 4.9 Cl per nm²; site 1; (*O)₃SiCl; bond to Cl", "r²SCAN+rVV10": -1.08, "CCSD(T) on a cluster": -0.82, "HSE06-D3(BJ)": -0.92, "rev-vdW-DF2": -0.95, "RPBE": -0.25, "ωB97M-V on a cluster": -0.88}, {"member": "β-Si₃N₄(0001) with 6.0 Cl and 6.0 NH per nm²; site 1; (*N)₂(*NH)SiCl; bond to Cl", "note": "Its own record lists a doubt. Its path starts with one bond already parted, for which no saddle was located.", "r²SCAN+rVV10": -1.05, "CCSD(T) on a cluster": -0.72, "HSE06-D3(BJ)": -0.86, "rev-vdW-DF2": -0.93, "RPBE": -0.22, "ωB97M-V on a cluster": -0.79}], "agreement": {"margin": 0.03, "all methods but CCSD(T) on a cluster and RPBE and ωB97M-V on a cluster": {"on_each_member's_sign": {"agree": 2, "disagree": 0}, "on_each_pair's_order": {"agree": 0, "disagree": 0, "too_close_to_tell": 1}}, "all methods": {"on_each_member's_sign": {"agree": 2, "disagree": 0}, "on_each_pair's_order": {"agree": 0, "disagree": 0, "too_close_to_tell": 1}}, "HSE06-D3(BJ) against r²SCAN+rVV10": {"on_each_member's_sign": {"agree": 2, "disagree": 0}, "on_each_pair's_order": {"agree": 0, "disagree": 0, "too_close_to_tell": 1}, "mean_difference": 0.175, "mean_absolute_difference_as_percent_of_the_mean_size": 16.4, "mean_absolute_difference_in_changes_between_members_as_percent_of_their_mean_size": 100.0}, "rev-vdW-DF2 against r²SCAN+rVV10": {"on_each_member's_sign": {"agree": 2, "disagree": 0}, "on_each_pair's_order": {"agree": 0, "disagree": 0, "too_close_to_tell": 1}, "mean_difference": 0.125, "mean_absolute_difference_as_percent_of_the_mean_size": 11.7, "mean_absolute_difference_in_changes_between_members_as_percent_of_their_mean_size": 33.3}, "CCSD(T) on a cluster against r²SCAN+rVV10": {"on_each_member's_sign": {"agree": 2, "disagree": 0}, "on_each_pair's_order": {"agree": 0, "disagree": 0, "too_close_to_tell": 1}, "mean_difference": 0.295, "mean_absolute_difference_as_percent_of_the_mean_size": 27.7, "mean_absolute_difference_in_changes_between_members_as_percent_of_their_mean_size": 233.3}, "RPBE against r²SCAN+rVV10": {"on_each_member's_sign": {"agree": 2, "disagree": 0}, "on_each_pair's_order": {"agree": 0, "disagree": 0, "too_close_to_tell": 1}, "mean_difference": 0.83, "mean_absolute_difference_as_percent_of_the_mean_size": 77.9, "mean_absolute_difference_in_changes_between_members_as_percent_of_their_mean_size": 0.0}, "ωB97M-V on a cluster against r²SCAN+rVV10": {"on_each_member's_sign": {"agree": 2, "disagree": 0}, "on_each_pair's_order": {"agree": 0, "disagree": 0, "too_close_to_tell": 1}, "mean_difference": 0.23, "mean_absolute_difference_as_percent_of_the_mean_size": 21.6, "mean_absolute_difference_in_changes_between_members_as_percent_of_their_mean_size": 200.0}}}, {"quantity": "the reaction energy, in eV", "methods_and_checks": ["Plane-wave PAW DFT on slabs in VASP 6.6.1, with no zero-point terms. A learned potential proposed the structures, r²SCAN+rVV10 converged them, and any other method is a single point on those. Where 17 saddles from the same search were set against experiments, mostly for small molecules on silicon and metals, r²SCAN+rVV10's energy from the gas was off by 0.38 eV on average (70% of their mean size), and too low in 16. Against seven measured activation energies of eliminations from silanes, halodisilanes and germanes in the gas, r²SCAN+rVV10 with zero-point terms was off by 0.18 eV on average (8%), and missed our mark on the changes between like reactions (0.28 eV off, or about 100% of their mean size). On those molecules ωB97M-V (7%) and CCSD(T) (5%) met our marks. The highest step of one atom's removal didn't predict the measured activation energies of eight whole etches of Si and SiO₂, and missed our mark. Three of those, all by halogens or their atoms, had a stage for which no path to a stable product was found, and the other five were off by 0.8 eV on average (about 80%). These checks, and any counts of repeated searches, are from calculations in our DFT code, another code. The quickest 26 of 28 steps that were searched afresh in both codes had the same sort of outcome, though in one a search found only a part of the path. Their r²SCAN+rVV10 barriers and other energies differed by a mean 0.018 eV (under 2%), and by at most 0.05 eV but for two reaction energies (0.13 and 0.28 eV), whose searches probably found different products. The other 2 weren't compared. RPBE has no dispersion term, so can put a state that dispersion binds, as it does a large adsorbed molecule, far too high. The methods' agreement is therefore also counted without it. A value “on a cluster” is a hybrid's on the slab, corrected to the named method on a cluster that is cut from it, and so isn't independent of that hybrid's."], "members": [{"member": "α-cristobalite SiO₂(101) with 4.9 Cl per nm²; site 1; (*O)₃SiCl; bond to Cl", "r²SCAN+rVV10": -0.55, "CCSD(T) on a cluster": -0.53, "HSE06-D3(BJ)": -0.42, "rev-vdW-DF2": -0.48, "RPBE": -0.59, "ωB97M-V on a cluster": -0.49}, {"member": "β-Si₃N₄(0001) with 6.0 Cl and 6.0 NH per nm²; site 1; (*N)₂(*NH)SiCl; bond to Cl", "note": "Its own record lists a doubt.", "r²SCAN+rVV10": -0.63, "CCSD(T) on a cluster": -0.56, "HSE06-D3(BJ)": -0.46, "rev-vdW-DF2": -0.54, "RPBE": -0.74, "ωB97M-V on a cluster": -0.53}], "agreement": {"margin": 0.03, "all methods but CCSD(T) on a cluster and RPBE and ωB97M-V on a cluster": {"on_each_member's_sign": {"agree": 2, "disagree": 0}, "on_each_pair's_order": {"agree": 1, "disagree": 0}}, "all methods": {"on_each_member's_sign": {"agree": 2, "disagree": 0}, "on_each_pair's_order": {"agree": 0, "disagree": 0, "too_close_to_tell": 1}}, "HSE06-D3(BJ) against r²SCAN+rVV10": {"on_each_member's_sign": {"agree": 2, "disagree": 0}, "on_each_pair's_order": {"agree": 1, "disagree": 0}, "mean_difference": 0.15, "mean_absolute_difference_as_percent_of_the_mean_size": 25.4, "mean_absolute_difference_in_changes_between_members_as_percent_of_their_mean_size": 50.0}, "rev-vdW-DF2 against r²SCAN+rVV10": {"on_each_member's_sign": {"agree": 2, "disagree": 0}, "on_each_pair's_order": {"agree": 1, "disagree": 0}, "mean_difference": 0.08, "mean_absolute_difference_as_percent_of_the_mean_size": 13.6, "mean_absolute_difference_in_changes_between_members_as_percent_of_their_mean_size": 25.0}, "CCSD(T) on a cluster against r²SCAN+rVV10": {"on_each_member's_sign": {"agree": 2, "disagree": 0}, "on_each_pair's_order": {"agree": 0, "disagree": 0, "too_close_to_tell": 1}, "mean_difference": 0.045, "mean_absolute_difference_as_percent_of_the_mean_size": 7.6, "mean_absolute_difference_in_changes_between_members_as_percent_of_their_mean_size": 62.5}, "RPBE against r²SCAN+rVV10": {"on_each_member's_sign": {"agree": 2, "disagree": 0}, "on_each_pair's_order": {"agree": 1, "disagree": 0}, "mean_difference": -0.075, "mean_absolute_difference_as_percent_of_the_mean_size": 12.7, "mean_absolute_difference_in_changes_between_members_as_percent_of_their_mean_size": 87.5}, "ωB97M-V on a cluster against r²SCAN+rVV10": {"on_each_member's_sign": {"agree": 2, "disagree": 0}, "on_each_pair's_order": {"agree": 1, "disagree": 0}, "mean_difference": 0.08, "mean_absolute_difference_as_percent_of_the_mean_size": 13.6, "mean_absolute_difference_in_changes_between_members_as_percent_of_their_mean_size": 50.0}}}]}